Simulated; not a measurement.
{"formula": "ZnIr2Te4", "space_group": "Fd-3m", "property": "refractive index and optical absorption", "method": {"name": "r²SCAN with spin–orbit coupling, by independent particles, with the shift that would give HSE06's gap without the coupling, and without excitons, local fields or phonons", "program": "dft", "known_error": "In our tests it missed 15 measured gaps of compounds of Tl, Pb or Bi by 0.4 eV on average, mostly too low, and eight refractive indices were 4% too high."}, "notes": ["Each transition is smeared by 0.1 eV, which limits how well an onset is placed.", "The onsets share the error of HSE06's gap. In our tests on nine compounds of Pd, Pt or Ir without moments, none an oxide, fluoride or chloride, HSE06 missed the measured gap by 0.3 eV on average, either way.", "The remaining notes are on the crystal's structure and ground state.", "Without spin–orbit coupling, a narrow gap in r²SCAN+rVV10 of a compound of Sb, Te, Hg or Tl can be too wide as well as too narrow.", "With spin–orbit coupling a gap in r²SCAN+rVV10 is usually too narrow, so it needn't be nearer the real one than the gap without."], "caution": "Some of these results are doubtful; see the notes after them.", "structure": {"origin_choice": 2, "cell": {"a": 11.193}, "sites": [["Zn", "8a", 0.125, 0.125, 0.125], ["Ir", "16d", 0.5, 0.5, 0.5], ["Te", "32e", 0.2634, 0.2634, 0.2634]], "relaxed_in": "r²SCAN+rVV10", "starting_structure": "a calculated one from the Open Quantum Materials Database"}, "values": {"refractive_index_at_long_wavelengths": 3.66, "electronic_permittivity": 13.4, "refractive_index_at_589_nm": 4.47, "abbe_number": null, "onset_of_direct_absorption_at_1_per_μm_eV": 1.26, "onset_above_band_gap_eV": 0.53, "onset_of_direct_absorption_at_10_per_μm_eV": 1.88, "direct_absorption_at_589_nm_per_μm": 16, "efficiency_of_an_ideal_solar_cell_0.5_μm_thick_by_direct_absorption_percent": 15.6}, "ground_state": {"method": "r²SCAN+rVV10", "program": "dft", "energy_above_hull_meV_per_atom": 48, "magnetic_order": "none"}, "notes_on_the_results": {"notes": ["Every transition is moved up by 0.54 eV, which without the coupling would make the least direct gap 1.40 eV, as in HSE06. The coupling narrows r²SCAN's least direct gap by 0.24 eV, to 0.62 eV, which the shift makes 1.16 eV. It narrows r²SCAN's band gap by 0.31 eV, and the same change turns the 1.04 eV in HSE06 into 0.73 eV.", "Up to 8 eV, the mean ε₂, smoothed by 0.1 eV, has peaks of 16 at 3.0 eV and 13 at 5.5 eV.", "Light of 589 nm lies above the direct gap, so the index there is the real part of a complex one, which we haven't tested and which can change fast with the wavelength. The index rises by 0.0914 from 656 to 486 nm, for an Abbe number of 38.1, which doesn't count, since the crystal absorbs at or near those wavelengths.", "Sunlight (AM1.5G) offers 58.8 mA/cm² above the band gap of 0.73 eV, of which a film 500 nm thick on a mirror, with no reflection at its front, absorbs 38.3 by direct transitions. With only the radiative loss of a perfect absorber with that gap, a film's efficiency would be 15.6%. With so indirect a gap a real film also absorbs with a phonon's help, as silicon does, and could be far more efficient.", "Without the coupling, by the same functional and shift, absorption would reach 1 per μm at 1.42 eV, which is 0.38 eV above its band gap of 1.04 eV; at 589 nm the absorption would be 16 per μm and the index 4.48; a film's efficiency would be 21.6%."]}, "run_times": {"this_property": ["r²SCAN single point, 2 runs (14 atoms): 6 s (3×3×3 k-mesh) and 12 s (5×5×5 k-mesh) on 4 vCPUs (AMD EPYC).", "r²SCAN single point with band energies, 3 runs (14 atoms, 4×4×4 k-mesh): from 14 s (bands at 6 k-points) to 21 s (bands at 34 k-points) on 4 vCPUs (AMD EPYC), summing to 55 s.", "HSE06 single point with band energies (14 atoms, 4×4×4 k-mesh, bands at 4 k-points): 44 s on 16 vCPUs (AMD EPYC).", "HSE06 single point (14 atoms, 4×4×4 k-mesh): 38 s on 16 vCPUs (AMD EPYC).", "r²SCAN+SOC single point with band energies (14 atoms, 4×4×4 k-mesh, with a search for the band edges over many further k-points): 16 s on 16 vCPUs (AMD EPYC).", "r²SCAN+SOC single point with independent-particle optics (14 atoms, 5×5×5 k-mesh, 20×20×20 k-mesh for the optics, 388 bands): 13 min on 16 vCPUs (AMD EPYC).", "r²SCAN single point with independent-particle optics (14 atoms, 5×5×5 k-mesh, 20×20×20 k-mesh for the optics, 194 bands): 84 s on 16 vCPUs (AMD EPYC).", "r²SCAN single point with independent-particle optics (14 atoms, 5×5×5 k-mesh, 194 bands, k·p interpolation between the k-points): 58 s on 4 vCPUs (AMD EPYC).", "Together these used 4.4 vCPU-hours."]}}